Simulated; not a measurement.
{"formula": "CuZn3InS5", "space_group": "P1", "property": "surface energy and band edges", "of": {"face": "(0 1 -2)", "terminations": ["ZnS, with S at 0.59 Å and Cu at 0.69 Å beneath it as cut", "ZnS, with S at 0.57 Å and Zn at 0.69 Å beneath it as cut"]}, "method": {"name": "r²SCAN on a slab", "program": "dft"}, "notes": ["The cut parts a slightly buckled plane of atoms, and a face that ends in the whole plane can have very different values.", "The cut breaks 6.8 Zn–S (2.31 to 2.39 Å) and 2.3 Cu–S (2.31 to 2.32 Å) bonds per nm², for the two new faces together.", "The slab's two sides differ, so its energy and stress are their means, and any pair of numbers is in the order of the terminations.", "The slab is bare and stoichiometric. A learned potential (PET-OMat) chose its cut.", "The remaining notes are on the crystal's structure and ground state.", "r²SCAN puts Cu's and Ag's filled d levels too high, so such a compound's gap is typically 0.6 to 1.1 eV too narrow, and can close."], "caution": "Some of these results are doubtful; see the notes after them.", "values": {"mean_surface_energy_J_per_m2": null, "ionisation_energy_eV": null, "electron_affinity_eV": null}, "structure": {"cell": {"a": 6.321, "b": 6.658, "c": 10.172, "alpha": 109.11, "beta": 90.02, "gamma": 89.97}, "sites": [["Cu", "1a", 0, 0, 0], ["Cu", "1a", 0.4993, 0.8712, 0.3973], ["Zn", "1a", 0.0033, 0.2028, 0.4015], ["Zn", "1a", 0.4972, 0.265, 0.2067], ["Zn", "1a", 0.496, 0.4629, 0.5892], ["Zn", "1a", 0.4987, 0.6697, 0.0017], ["Zn", "1a", 0.9903, 0.4022, 0.7944], ["Zn", "1a", 0.9972, 0.7995, 0.598], ["In", "1a", 0.499, 0.0616, 0.7994], ["In", "1a", 0.9978, 0.5984, 0.1997], ["S", "1a", 0.3627, 0.9988, 0.0099], ["S", "1a", 0.3657, 0.4143, 0.7971], ["S", "1a", 0.3674, 0.7907, 0.5868], ["S", "1a", 0.3694, 0.1957, 0.3999], ["S", "1a", 0.3907, 0.6001, 0.2006], ["S", "1a", 0.8624, 0.88, 0.4077], ["S", "1a", 0.8675, 0.2478, 0.1984], ["S", "1a", 0.8677, 0.6714, 0.9895], ["S", "1a", 0.8672, 0.4698, 0.5974], ["S", "1a", 0.8913, 0.0678, 0.8014]], "relaxed_in": "r²SCAN", "starting_structure": "a calculated one from the Materials Project", "slab": {"atoms": 100, "thickness_A": 23.1, "surface_cell": {"a": 6.32, "b": 13.86, "gamma": 90.0}}}, "ground_state": {"method": "r²SCAN", "program": "dft", "energy_above_hull_meV_per_atom": 11, "magnetic_order": "none"}, "notes_on_the_results": {"notes": ["As cut, the slab has an electric field inside, from a polar cut or from charge that passes between its sides, and it wasn't relaxed. Another termination of this face needn't have one. Such a field tilts a slab's levels, and makes its energy depend on its thickness. So its figures are unreliable, and none is given as a value."], "on_the_method": {"known_error": "None applies, since it gives no value."}}, "run_times": {"this_property": ["The learned potential PET-OMat, first guess at the structure, which DFT may not use (20 atoms): 6 s on 4 vCPUs (AMD EPYC).", "The learned potential PET-OMat, screening and relaxations of candidate slabs, 6 runs (at most 128 atoms): from 62 s (1 face) to 9.1 min (19 faces) on 16 vCPUs (AMD EPYC), summing to 19 min.", "r²SCAN single point, 32 runs: from 17 s (20 atoms, 48 k-points) to 15 min (100 atoms, 36 k-points, cell with vacuum) on 16 vCPUs (Intel Xeon), summing to 1.8 h.", "r²SCAN single point, 2 runs (20 atoms, 32 k-points): 30 to 31 s each on 4 vCPUs (Intel Xeon 6975P-C).", "r²SCAN single point (20 atoms, 120 k-points): 34 s on 16 vCPUs (Intel Xeon).", "r²SCAN relaxation in a fixed cell, 5 runs (cell with vacuum): from 47 s (80 atoms, 3 k-points, 4 steps) to 5.0 min (100 atoms, 18 k-points, 4 steps) on 16 vCPUs (Intel Xeon), summing to 13 min.", "HSE06 single point (20 atoms, 36 k-points): 39 s on 32 vCPUs (AMD EPYC).", "r²SCAN single point with band energies, 2 runs: 13 s (20 atoms, 36 k-points, bands at 1 k-point) and 5.5 min (120 atoms, 8 k-points, bands at 11 k-points, cell with vacuum) on 16 vCPUs (Intel Xeon).", "r²SCAN single point with band energies (20 atoms, 24 k-points, bands at 1 k-point): 32 s on 4 vCPUs (Intel Xeon).", "HSE06 single point, 2 runs (cell with vacuum): 3.2 min (80 atoms, 2 k-points) and 15 min (60 atoms, 8 k-points) on 16 vCPUs (Intel Xeon).", "Together these used 44 vCPU-hours.", "These runs were for 11 cuts of its faces together."]}}